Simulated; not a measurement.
{"material": "amorphous B₂Si₂O₇ on monolayer MoS₂", "family": "amorphous insulators on monolayer channels", "design": {"channel": "MoS2", "host": "B", "guest": "Si", "share": 0.5, "nitrogen": 0}, "what": "one periodic stack of amorphous B₂Si₂O₇ and monolayer MoS₂, with two interfaces", "formula": "Mo12B24H8O88S24Si24", "method": "A stack is periodic, with one perfect trigonal prismatic sheet of 12 formula units between the two faces of a film of the insulator. The film was melted and quenched alone by the learned potential PET-MAD, with every mass set to 25 u, and four hydrogens on each face, which extra anions balance (two H₂O in an oxide). Restraints kept it within 21 Å, the anions apart, and each hydrogen on an anion near its face. That potential, with D3's dispersion, laid the sheet on the film and set the stack's height. Then r²SCAN+rVV10 relaxed its atoms for up to about eight steps at Γ, and r²SCAN at one other k-point lined up the sheet and the film's middle by the potentials at their atoms. The insulator's edges are medians over 6 cells of the glass alone, which PET-MAD quenched and r²SCAN relaxed. They are from PBE0 with 1/ε∞ of exact exchange, in one snapshot of PET-MAD's zero-point and 300 K vibrations. The sheet is cut from the 2H crystal, as r²SCAN+rVV10 relaxes that. Its edges are the free sheet's in HSE06, each moved as spin–orbit coupling moves r²SCAN's. The code is our DFT code, but for the crystal, the spin–orbit shifts and the glass's ε∞, which are VASP's.", "check_against_measurements": {"summary": "This method failed its check, against 20 barriers for holes by photoemission on MoS₂ and WS₂ of one or more layers. A change of insulator was 1.31 eV off (root mean square), where 0.5 was allowed and predicting no change gives 1.28. The values were 1.0 eV off, and the worst, one each of TiO₂ and ZnO, 2.5 eV. Three changes of channel on silica were 0.95 eV off, against 0.57. Six conduction edges by internal photoemission were from 0.4 eV too low to 1.4 eV too high. These figures are from before hydrogen was tethered to the anions in the melt. The channel's gap, which the barrier for electrons subtracts, is unchecked, as are the density, the permittivity and the bonds.", "properties": {}}, "caveats": ["The barriers rest on the dipoles of the film's faces, which the potential and the assumed amount of hydrogen set, and the standard errors leave that out. The potential feels no long-range field, and nothing keeps a film unpolarised. So a stack's barriers are for the film's middle, between faces whose own can differ by 2 eV. An insulator that is grown on a sheet may meet it quite differently, and its screening of the sheet's gap isn't included.", "A stack has a gap if r²SCAN gives it over 0.3 eV at its one k-point. The others are averaged in, and the mean is unsound if they are the majority.", "By our own rule, a cell is partly crystallised if its cations' strongest Bragg peak is over half a perfect crystal's. Glassy ones have 0.15 to 0.4 of it, and some lie between.", "The hybrid's gaps of these glasses can miss those of real films by about 2 eV either way. Silica's is 9.9 eV against a measured 8.9 (Afanas'ev and Stesmans, 2000).", "The quick quench leaves defects in some films, such as molecules of water, or silicon with under four anions."], "against_photoemission": "This very pair wasn't compared. In the check's SiO₂ on monolayer MoS₂, the insulator's conduction edge over the channel's valence edge is 1.41 eV above one group's measured value. In the check's SiO₂ on multilayer MoS₂, the insulator's conduction edge over the channel's valence edge is 0.97 eV above one group's measured value. This design may miss by another amount.", "this_stack": {"electron_barrier_ev": 2.977, "hole_barrier_ev": 5.36, "r2scan_gap_at_one_k_point_ev": 2.123}, "mean_of_all_stacks": {"electron_barrier_ev": 3.358, "hole_barrier_ev": 4.98, "percent_with_a_gap": 100.0}, "partly_crystallised": false, "strongest_bragg_peak_of_the_cations": 0.204, "closest_pair_across_without_hydrogen": {"atoms": "S–B", "angstrom": 2.83}, "hydrogens_on_no_anion": 0, "oxygens_with_two_or_more_hydrogens": 1, "silicons_with_under_four_anions": 0, "quench_ps": 14.1, "structure_from_learned_potential": {"lattice_angstrom": [[11.0, 0.0, 0.0], [-5.5, 9.526, 0.0], [0.0, 0.0, 29.006]], "sites_fractional": [["Mo", 0.1587, 0.6396, 0.059], ["S", 0.825, 0.3045, 0.0047], ["S", 0.8236, 0.3056, 0.1116], ["Mo", 0.3253, 0.9716, 0.0588], ["S", 0.9933, 0.6407, 0.0054], ["S", 0.9904, 0.6377, 0.1125], ["Mo", 0.1586, 0.139, 0.0588], ["S", 0.8249, 0.8062, 0.0068], ["S", 0.8238, 0.8049, 0.1129], ["Mo", 0.3247, 0.4731, 0.0585], ["S", 0.991, 0.1385, 0.0054], ["S", 0.9925, 0.1403, 0.1126], ["Mo", 0.4909, 0.8052, 0.0591], ["S", 0.1582, 0.4736, 0.0051], ["S", 0.159, 0.4734, 0.1123], ["Mo", 0.4906, 0.3042, 0.0571], ["S", 0.1582, 0.9713, 0.0058], ["S", 0.1594, 0.9733, 0.1128], ["Mo", 0.6565, 0.6378, 0.0588], ["S", 0.323, 0.3058, 0.0044], ["S", 0.3264, 0.3068, 0.1117], ["Mo", 0.8243, 0.9726, 0.0595], ["S", 0.4911, 0.6397, 0.0052], ["S", 0.4906, 0.6382, 0.1126], ["Mo", 0.6579, 0.1381, 0.0584], ["S", 0.3252, 0.8054, 0.0053], ["S", 0.3247, 0.806, 0.1126], ["Mo", 0.825, 0.4716, 0.0578], ["S", 0.4913, 0.1367, 0.0045], ["S", 0.4919, 0.14, 0.1117], ["Mo", 0.9921, 0.8056, 0.0596], ["S", 0.6587, 0.4732, 0.004], ["S", 0.6562, 0.4683, 0.1102], ["Mo", 0.9917, 0.3064, 0.0587], ["S", 0.6582, 0.9711, 0.0054], ["S", 0.6573, 0.9727, 0.1128], ["O", 0.2868, 0.1456, 0.3316], ["B", 0.3572, 0.9154, 0.387], ["O", 0.248, 0.149, 0.7322], ["O", 0.3645, 0.2071, 0.8688], ["O", 0.4507, 0.8444, 0.7322], ["O", 0.8565, 0.9122, 0.9015], ["O", 0.5968, 0.9663, 0.5056], ["O", 0.9987, 0.2414, 0.6052], ["Si", 0.5768, 0.8264, 0.7112], ["O", 0.8532, 0.6284, 0.4742], ["Si", 0.0325, 0.2947, 0.7317], ["O", 0.6238, 0.7491, 0.2245], ["O", 0.3908, 0.585, 0.8889], ["O", 0.7794, 0.2228, 0.5997], ["O", 0.9353, 0.3127, 0.5357], ["B", 0.9056, 0.2605, 0.5795], ["Si", 0.546, 0.8221, 0.2511], ["Si", 0.2764, 0.065, 0.7725], ["O", 0.092, 0.456, 0.7154], ["O", 0.5028, 0.9, 0.5913], ["O", 0.268, 0.3256, 0.2787], ["O", 0.8328, 0.4624, 0.9049], ["O", 0.5008, 0.4937, 0.2585], ["O", 0.2192, 0.1093, 0.4092], ["Si", 0.2764, 0.5874, 0.8516], ["O", 0.2451, 0.3615, 0.5869], ["O", 0.6049, 0.2843, 0.8484], ["O", 0.5336, 0.5441, 0.8231], ["O", 0.7374, 0.6334, 0.5834], ["O", 0.2703, 0.0419, 0.482], ["Si", 0.6506, 0.624, 0.2417], ["Si", 0.3267, 0.8708, 0.7142], ["B", 0.5351, 0.5466, 0.5022], ["O", 0.215, 0.828, 0.3669], ["O", 0.8768, 0.8443, 0.5232], ["B", 0.1451, 0.1279, 0.7019], ["O", 0.8517, 0.9848, 0.3549], ["O", 0.9262, 0.7627, 0.9102], ["Si", 0.0638, 0.4488, 0.5103], ["O", 0.1348, 0.4012, 0.4712], ["B", 0.1226, 0.2413, 0.5971], ["O", 0.347, 0.6156, 0.7995], ["O", 0.6381, 0.6689, 0.4831], ["B", 0.0098, 0.5248, 0.2285], ["O", 0.3995, 0.5025, 0.4913], ["O", 0.5455, 0.7679, 0.6595], ["O", 0.9444, 0.8781, 0.6133], ["Si", 0.5494, 0.6395, 0.8698], ["B", 0.8014, 0.7678, 0.9074], ["B", 0.6681, 0.5037, 0.5637], ["Si", 0.181, 0.1944, 0.313], ["O", 0.1525, 0.6049, 0.229], ["O", 0.3166, 0.4058, 0.408], ["B", 0.2411, 0.1249, 0.4555], ["B", 0.0483, 0.0036, 0.6288], ["O", 0.0252, 0.7297, 0.3156], ["Si", 0.8084, 0.7469, 0.4778], ["O", 0.8493, 0.8469, 0.4325], ["O", 0.776, 0.6719, 0.2799], ["O", 0.4643, 0.8949, 0.3661], ["O", 0.0987, 0.2225, 0.6991], ["O", 0.9211, 0.5726, 0.2405], ["Si", 0.135, 0.5685, 0.6746], ["O", 0.6341, 0.1273, 0.7004], ["B", 0.995, 0.6072, 0.607], ["B", 0.5274, 0.1065, 0.6716], ["O", 0.0143, 0.8435, 0.2347], ["O", 0.9492, 0.3895, 0.2134], ["Si", 0.4841, 0.7657, 0.3559], ["B", 0.3625, 0.4958, 0.3721], ["B", 0.4682, 0.2223, 0.8377], ["O", 0.0884, 0.0125, 0.6739], ["O", 0.0305, 0.0552, 0.2943], ["O", 0.667, 0.6608, 0.9071], ["Si", 0.9372, 0.7094, 0.2688], ["Si", 0.2761, 0.5224, 0.5879], ["O", 0.642, 0.991, 0.2493], ["O", 0.2628, 0.9194, 0.7554], ["O", 0.2026, 0.7264, 0.6933], ["Si", 0.2609, 0.891, 0.4769], ["O", 0.2328, 0.7006, 0.8679], ["O", 0.1315, 0.4396, 0.8482], ["Si", 0.2697, 0.3848, 0.4613], ["O", 0.0717, 0.2833, 0.7845], ["O", 0.5454, 0.1357, 0.5516], ["B", 0.1658, 0.7776, 0.3251], ["Si", 0.6453, 0.2445, 0.5914], ["O", 0.9959, 0.5291, 0.4852], ["O", 0.699, 0.5731, 0.1964], ["B", 0.4014, 0.4329, 0.2911], ["B", 0.9856, 0.6459, 0.48], ["O", 0.5525, 0.2017, 0.6378], ["O", 0.5661, 0.4674, 0.5313], ["B", 0.6569, 0.985, 0.4675], ["O", 0.2387, 0.5554, 0.6387], ["O", 0.3321, 0.8793, 0.5253], ["B", 0.1132, 0.3174, 0.829], ["O", 0.1386, 0.2326, 0.8568], ["O", 0.7355, 0.0072, 0.433], ["Si", 0.5132, 0.6642, 0.7944], ["O", 0.7065, 0.8505, 0.5849], ["O", 0.1803, 0.5412, 0.5495], ["O", 0.1615, 0.031, 0.8129], ["B", 0.9734, 0.0782, 0.3345], ["O", 0.3518, 0.614, 0.3709], ["O", 0.442, 0.6351, 0.5811], ["Si", 0.5498, 0.7857, 0.6044], ["O", 0.5299, 0.7657, 0.3032], ["B", 0.9824, 0.909, 0.904], ["O", 0.3976, 0.0624, 0.3819], ["O", 0.3507, 0.8779, 0.4364], ["O", 0.3937, 0.9957, 0.6761], ["B", 0.2622, 0.7164, 0.2507], ["O", 0.4284, 0.4694, 0.3365], ["O", 0.6991, 0.4052, 0.5792], ["O", 0.3901, 0.7649, 0.2294], ["O", 0.1217, 0.1182, 0.6007], ["O", 0.7239, 0.9737, 0.714], ["O", 0.2336, 0.2306, 0.4777], ["O", 0.8648, 0.2181, 0.7262], ["O", 0.5914, 0.7792, 0.837], ["O", 0.4308, 0.1658, 0.794], ["O", 0.615, 0.7745, 0.3862], ["O", 0.5804, 0.7085, 0.7441], ["O", 0.1154, 0.0125, 0.9008], ["O", 0.9945, 0.5413, 0.6447], ["Si", 0.4854, 0.9708, 0.5452], ["B", 0.7413, 0.1067, 0.713], ["O", 0.2536, 0.7729, 0.2912], ["O", 0.0006, 0.6691, 0.5715], ["Si", 0.1963, 0.1242, 0.8594], ["O", 0.0739, 0.207, 0.3515], ["O", 0.0967, 0.7765, 0.4761], ["Si", 0.8217, 0.8013, 0.5757], ["B", 0.3031, 0.1023, 0.375], ["Si", 0.7668, 0.8979, 0.3992], ["H", 0.7627, 0.5383, 0.2025], ["H", 0.0225, 0.9279, 0.2483], ["H", 0.6532, 0.0395, 0.2207], ["H", 0.0189, 0.3643, 0.2058], ["H", 0.8841, 0.5638, 0.9058], ["H", 0.6406, 0.3371, 0.8767], ["H", 0.3047, 0.786, 0.8816], ["H", 0.8853, 0.4382, 0.884]]}, "structure_after_r2scan": {"lattice_angstrom": [[11.0, 0.0, 0.0], [-5.5, 9.526, 0.0], [0.0, 0.0, 29.006]], "sites_fractional": [["Mo", 0.1094, 0.5696, 0.0613], ["S", 0.7766, 0.2368, 0.007], ["S", 0.7751, 0.2359, 0.1148], ["Mo", 0.2761, 0.9026, 0.0609], ["S", 0.9434, 0.5706, 0.0077], ["S", 0.9422, 0.569, 0.1153], ["Mo", 0.1092, 0.0695, 0.0613], ["S", 0.7764, 0.7366, 0.0085], ["S", 0.7761, 0.7369, 0.115], ["Mo", 0.2763, 0.4029, 0.0611], ["S", 0.943, 0.0704, 0.0077], ["S", 0.9429, 0.0701, 0.1154], ["Mo", 0.4427, 0.7358, 0.0612], ["S", 0.1093, 0.4032, 0.0073], ["S", 0.1101, 0.4029, 0.1149], ["Mo", 0.442, 0.2353, 0.0603], ["S", 0.1089, 0.9026, 0.0077], ["S", 0.1106, 0.9034, 0.1152], ["Mo", 0.6089, 0.5687, 0.0614], ["S", 0.2747, 0.2357, 0.007], ["S", 0.2767, 0.2361, 0.1148], ["Mo", 0.7762, 0.9038, 0.0614], ["S", 0.4431, 0.5692, 0.0074], ["S", 0.4427, 0.5691, 0.1153], ["Mo", 0.6093, 0.0695, 0.0607], ["S", 0.276, 0.7356, 0.0071], ["S", 0.2761, 0.7365, 0.1149], ["Mo", 0.7757, 0.4027, 0.0609], ["S", 0.4424, 0.0686, 0.0066], ["S", 0.4427, 0.0695, 0.1145], ["Mo", 0.9434, 0.7366, 0.0617], ["S", 0.6092, 0.4029, 0.0068], ["S", 0.6071, 0.3997, 0.114], ["Mo", 0.9427, 0.2365, 0.0613], ["S", 0.6096, 0.9023, 0.0072], ["S", 0.6088, 0.9031, 0.1149], ["O", 0.2903, 0.1287, 0.3268], ["B", 0.3834, 0.929, 0.3835], ["O", 0.2359, 0.1655, 0.735], ["O", 0.3561, 0.2195, 0.8692], ["O", 0.4502, 0.8667, 0.7309], ["O", 0.8483, 0.9123, 0.9101], ["O", 0.6151, 0.9819, 0.5045], ["O", 0.0152, 0.2719, 0.6019], ["Si", 0.5824, 0.8539, 0.7135], ["O", 0.8834, 0.6547, 0.4737], ["Si", 0.0341, 0.3198, 0.7321], ["O", 0.6383, 0.7416, 0.2205], ["O", 0.3946, 0.5995, 0.8905], ["O", 0.7916, 0.2455, 0.6013], ["O", 0.9468, 0.3714, 0.5406], ["B", 0.9201, 0.2976, 0.5807], ["Si", 0.572, 0.8296, 0.2442], ["Si", 0.2673, 0.0788, 0.7737], ["O", 0.0982, 0.4814, 0.7149], ["O", 0.5205, 0.9234, 0.5901], ["O", 0.2861, 0.3203, 0.2743], ["O", 0.8165, 0.467, 0.9048], ["O", 0.5217, 0.5084, 0.2669], ["O", 0.276, 0.1645, 0.4054], ["Si", 0.2813, 0.6078, 0.8545], ["O", 0.2641, 0.3886, 0.5884], ["O", 0.5976, 0.3016, 0.8473], ["O", 0.5278, 0.5571, 0.8224], ["O", 0.7563, 0.6568, 0.5803], ["O", 0.3185, 0.0778, 0.4757], ["Si", 0.6666, 0.622, 0.2422], ["Si", 0.3267, 0.8938, 0.7132], ["B", 0.5546, 0.5719, 0.5007], ["O", 0.2415, 0.8424, 0.3643], ["O", 0.8931, 0.8687, 0.5208], ["B", 0.1409, 0.1493, 0.7024], ["O", 0.8641, 0.9997, 0.3527], ["O", 0.9281, 0.7694, 0.9109], ["Si", 0.0888, 0.4858, 0.5136], ["O", 0.145, 0.4036, 0.4823], ["B", 0.1381, 0.2691, 0.5961], ["O", 0.3517, 0.6455, 0.8022], ["O", 0.661, 0.6891, 0.4802], ["B", 0.0325, 0.5341, 0.2298], ["O", 0.4203, 0.5373, 0.4912], ["O", 0.5674, 0.8044, 0.6607], ["O", 0.9648, 0.9006, 0.6102], ["Si", 0.5513, 0.6488, 0.8708], ["B", 0.7994, 0.7681, 0.9114], ["B", 0.6834, 0.5254, 0.562], ["Si", 0.194, 0.1911, 0.3091], ["O", 0.1759, 0.6086, 0.2302], ["O", 0.3088, 0.4445, 0.4105], ["B", 0.2921, 0.1676, 0.452], ["B", 0.0603, 0.0285, 0.627], ["O", 0.0541, 0.7579, 0.3122], ["Si", 0.8314, 0.7686, 0.4756], ["O", 0.8683, 0.8638, 0.4292], ["O", 0.7996, 0.6848, 0.278], ["O", 0.4909, 0.9091, 0.3628], ["O", 0.0951, 0.2441, 0.6988], ["O", 0.9497, 0.5906, 0.2394], ["Si", 0.1458, 0.5919, 0.6736], ["O", 0.6362, 0.1495, 0.6989], ["B", 0.013, 0.6286, 0.6031], ["B", 0.5298, 0.1279, 0.6701], ["O", 0.0298, 0.8563, 0.2296], ["O", 0.9643, 0.3959, 0.2179], ["Si", 0.5078, 0.7798, 0.3492], ["B", 0.3622, 0.5057, 0.3696], ["B", 0.4605, 0.2377, 0.838], ["O", 0.0908, 0.0378, 0.6729], ["O", 0.0381, 0.0608, 0.2904], ["O", 0.6671, 0.6583, 0.9066], ["Si", 0.9613, 0.7272, 0.2658], ["Si", 0.2986, 0.5504, 0.5905], ["O", 0.6752, 0.9948, 0.2349], ["O", 0.2573, 0.937, 0.7539], ["O", 0.2051, 0.7503, 0.6904], ["Si", 0.2916, 0.9199, 0.4726], ["O", 0.2413, 0.722, 0.8722], ["O", 0.1391, 0.458, 0.8495], ["Si", 0.2876, 0.412, 0.4642], ["O", 0.0722, 0.3065, 0.7846], ["O", 0.5678, 0.1577, 0.5485], ["B", 0.1926, 0.7976, 0.3217], ["Si", 0.6571, 0.265, 0.5902], ["O", 0.0501, 0.5784, 0.4812], ["O", 0.6988, 0.5446, 0.2006], ["B", 0.4099, 0.4288, 0.2928], ["B", 0.0209, 0.6843, 0.4769], ["O", 0.5556, 0.218, 0.6344], ["O", 0.5817, 0.4896, 0.5295], ["B", 0.6625, 0.9898, 0.4645], ["O", 0.2587, 0.5812, 0.6414], ["O", 0.3521, 0.902, 0.5226], ["B", 0.114, 0.3348, 0.8295], ["O", 0.1285, 0.2408, 0.856], ["O", 0.7385, 0.0085, 0.4298], ["Si", 0.5156, 0.6859, 0.7965], ["O", 0.7264, 0.8746, 0.585], ["O", 0.2078, 0.5768, 0.5522], ["O", 0.1532, 0.0385, 0.8146], ["B", 0.987, 0.0866, 0.3315], ["O", 0.3683, 0.6288, 0.3579], ["O", 0.4652, 0.6591, 0.5844], ["Si", 0.5712, 0.8136, 0.6055], ["O", 0.5686, 0.7939, 0.2982], ["B", 0.9774, 0.9154, 0.9079], ["O", 0.4233, 0.0762, 0.3795], ["O", 0.3784, 0.893, 0.4338], ["O", 0.3948, 0.0206, 0.6757], ["B", 0.2861, 0.7268, 0.2487], ["O", 0.4098, 0.4421, 0.34], ["O", 0.7105, 0.4261, 0.579], ["O", 0.4126, 0.7749, 0.2267], ["O", 0.1324, 0.1436, 0.5992], ["O", 0.7274, 0.002, 0.7199], ["O", 0.2792, 0.2658, 0.477], ["O", 0.8667, 0.2489, 0.7262], ["O", 0.6004, 0.7938, 0.84], ["O", 0.4218, 0.1813, 0.7941], ["O", 0.6303, 0.7776, 0.3821], ["O", 0.5819, 0.7337, 0.7462], ["O", 0.1073, 0.024, 0.9026], ["O", 0.0095, 0.5586, 0.64], ["Si", 0.5048, 0.9919, 0.5432], ["B", 0.7438, 0.1337, 0.7147], ["O", 0.2794, 0.7916, 0.2878], ["O", 0.0203, 0.6927, 0.5679], ["Si", 0.1873, 0.1336, 0.8608], ["O", 0.0951, 0.2108, 0.349], ["O", 0.1229, 0.8198, 0.4716], ["Si", 0.8398, 0.8248, 0.5735], ["B", 0.3319, 0.1196, 0.3712], ["Si", 0.7789, 0.9062, 0.3958], ["H", 0.7755, 0.5269, 0.2057], ["H", 0.0285, 0.9388, 0.2405], ["H", 0.6436, 0.0495, 0.2186], ["H", 0.0277, 0.3634, 0.2093], ["H", 0.8741, 0.568, 0.9058], ["H", 0.6421, 0.3563, 0.8747], ["H", 0.28, 0.769, 0.9009], ["H", 0.88, 0.435, 0.8959]]}, "definitions": "The barrier for holes is the channel's valence edge less the insulator's, and that for electrons is the insulator's conduction edge less the channel's. By our own rule, the glass's valence edge passes over one filled level for every 20 anions, which in oxides usually puts it 0.2 to 0.7 eV under the highest, and with nitrogen can put it further. Its conduction edge passes over up to as many empty levels that are spread over fewer than ten atoms.", "run_times": ["r²SCAN and HSE06 on the channel in our DFT code, 2 runs (3 to 12 atoms): 8 to 30 s each on 16 vCPUs (AMD EPYC, Intel Xeon).", "melt, quench and vibrations of the glass with PET-MAD, 6 runs (121 atoms): 1,122 to 1,188 s each on 4 vCPUs (Intel Xeon).", "r²SCAN relaxation of the glass in our DFT code, 6 runs (121 atoms): 136 to 361 s each on 16 vCPUs (AMD EPYC, Intel Xeon).", "levels of the glass in our DFT code, once with HSE06 and twice with dielectric-dependent PBE0, 6 runs (121 atoms): 180 to 384 s each on 16 vCPUs (AMD EPYC, Intel Xeon).", "melt and quench of the film with PET-MAD, 16 runs (144 atoms): 897 to 1,609 s each on 4 vCPUs (AMD EPYC, Intel Xeon).", "relaxation of the sheet on the film with PET-MAD and D3, 16 runs (180 atoms): 294 to 1,223 s each on 4 vCPUs (AMD EPYC, Intel Xeon).", "r²SCAN+rVV10 relaxation of the stack in our DFT code, 16 runs (180 atoms): 64 to 187 s each on 16 vCPUs (AMD EPYC, Intel Xeon)."]}